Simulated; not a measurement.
{"formula": "La8Ir3AuTe4", "space_group": "R-3m", "property": "Mössbauer parameters", "of": {"nucleus": "193Ir"}, "method": {"name": "r²SCAN+rVV10", "program": "dft", "known_error": "These runs use's own PAW data, which differ from the ground state's."}, "notes": ["Spin–orbit coupling is left out, which can move the gradients at and beside Ir, Au and Te. In our tests it moved some heavy elements' by next to nothing, and Bi's in Bi₂Se₃ by over half."], "values": {"sites": {"Ir": {"isomer_shift_mm_per_s": 3.66, "quadrupole_splitting_mm_per_s": -1.0, "Vzz_1e21_V_per_m2": -6.12, "asymmetry": 0.58, "Vzz_axis": "at 70° to its shortest bond (to La)"}}}, "structure": {"cell": {"a": 8.595, "c": 22.885}, "sites": [["La", "6c", 0, 0, 0.2365], ["La", "18h", 0.1597, 0.8403, 0.0958], ["Ir", "9d", 0.5, 0, 0.5], ["Au", "3b", 0, 0, 0.5], ["Te", "3a", 0, 0, 0], ["Te", "9e", 0.5, 0, 0]], "relaxed_in": "r²SCAN+rVV10", "starting_structure": "a calculated one from the Alexandria database"}, "ground_state": {"method": "r²SCAN+rVV10", "program": "dft", "energy_above_hull_meV_per_atom": 43, "magnetic_order": "none"}, "notes_on_the_results": {"notes": ["The parameters are for atoms at rest. Velocities are for the γ ray of 73 keV. The splitting has the sign of eQVzz, for the ground level's tabulated quadrupole moment Q of +751 mb (Stone, IAEA, INDC(NDS)-0833, 2021).", "At Ir, a coarser mesh of k-points changes the quadrupole splitting by 0.09 mm/s.", "By Löwdin's projections in the DFT code, Ir's d orbitals hold 8.20 electrons, and dxy + dx²−y² − (dxz + dyz)/2 − dz² is −0.06, with z along the axis of Vzz. These counts move charge from anions to cations, so they compare only between sites with like neighbours, and to about 0.03 electron. A positive imbalance makes Vzz more positive, but uneven p orbitals, which aren't counted, often outweigh it.", "The isomer shift is against Ir metal, from the density at the nucleus by a straight line that is fitted to the measured shifts of 7 sites. So few sites make the known error itself unsure, and five of them are complex ions, which we calculated in salts of our own choice."]}, "run_times": {"this_property": ["r²SCAN+rVV10 single point with electric field gradients (16 atoms, 432 k-points): 4.0 min on 4 vCPUs (Intel Xeon).", "r²SCAN+rVV10 single point with electric field gradients on a coarser k-mesh as a check (16 atoms, 6×6×6 k-mesh): 3.1 min on 4 vCPUs (Intel Xeon).", "r²SCAN+rVV10 single point (16 atoms, 448 k-points): 49 s on 16 vCPUs (AMD EPYC).", "Together these used 41 vCPU-minutes."]}}